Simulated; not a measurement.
{"material": "amorphous Dy₀.₉Ta₀.₁O₀.₉₇N₀.₄₂ on GaN", "family": "amorphous insulators on GaN and silicon carbide", "design": {"channel": "GaN", "host": "Dy", "guest": "Ta", "share": 0.1, "nitrogen": 0.3}, "what": "one cell of amorphous Dy₀.₉Ta₀.₁O₀.₉₇N₀.₄₂", "formula": "Dy37Ta4N17O40", "method": "Quenched from the melt with the learned potential PET-MAD, which also gave the vibrations, and relaxed with its cell in r²SCAN (our DFT code). The gap with vibrations is from one snapshot, so its difference from the gap at rest is noisy. A gap is at Γ. It passes over one filled level for every 20 anions, and up to as many empty ones that are spread over fewer than ten atoms. The optical permittivity is from r²SCAN in VASP.", "check_against_measurements": {"summary": "Barriers for holes were compared with 18 photoemission values from three groups, mostly of simple oxides on GaN. A change of insulator within one group's values was 0.63 eV off, against 1.03 eV for predicting no change, but among the metal oxides alone it was hardly better than predicting no change. Barriers for electrons failed the same check (1.6 eV off, no better than no change), and oxynitrides, the interface's own dipole and the other properties are unchecked.", "properties": {"barrier for holes": {"bar": "missed, with an error in a change of 0.63 eV, where 0.5 was allowed and predicting no change gives 1.03", "least_change_taken_as_resolved": "0.65 eV"}}, "failed": {"barrier for electrons": "an error in a change of 1.63 eV, against a bar of 0.50 and 1.60 for predicting no change"}}, "known_limit": "Against 12 measured cases on GaN and SiC, ten of this method's conduction edges were within about 0.8 eV, as often high as low. MgO's was about 3 eV too low, and that of an oxide of Al and Ti 1.5 eV too high. So a change in the barrier for electrons between insulators was no better than predicting none. Where our DFT code holds a lanthanide's 4f shell in the core, it uses pslibrary's PAW files with an added f projector. That projector was set by agreement with VASP, so a repeat in VASP isn't wholly independent.", "caveats": ["The learned potential treated Dy as Y. DFT has Dy with its 4f shell in the core, so the edges leave out any 4f levels.", "By our own rule, a cell is partly crystallised if its cations' strongest Bragg peak is over half a perfect crystal's. Glassy ones have 0.15 to 0.4 of it, and some lie between.", "The hybrid's gaps of these glasses can miss those of real films by about 2 eV either way. Silica's is 9.9 eV against a measured 8.9 (Afanas'ev and Stesmans, 2000), and MgO's barriers on GaN are 2.3 eV for holes and 0.1 for electrons, against a measured 1.2 and 2.8 (Supardan and colleagues, 2019)."], "quench_ps": 13.8, "partly_crystallised": false, "density_g_cm3": 8.375, "optical_permittivity_zz": 4.728, "gap_ev": {"r2scan": 2.705, "hse06": 3.466, "dielectric_dependent_pbe0": 3.902, "dielectric_dependent_pbe0_with_vibrations": 3.792}, "cations": {"Dy": {"anions_around": 6.0, "median_bond_angstrom": 2.302}, "Ta": {"anions_around": 4.75, "median_bond_angstrom": 1.936}}, "largest_force_left_ev_angstrom": 0.008, "structure_from_learned_potential": {"lattice_angstrom": [[11.501, 0.0, 0.0], [0.0, 11.501, 0.0], [0.0, 0.0, 11.501]], "sites_fractional": [["N", 0.6535, 0.1385, 0.007], ["Dy", 0.2596, 0.1531, 0.4615], ["Dy", 0.15, 0.9365, 0.2906], ["Dy", 0.3548, 0.5413, 0.9591], ["N", 0.5748, 0.9793, 0.3258], ["O", 0.1871, 0.6518, 0.9698], ["Dy", 0.5293, 0.3062, 0.0001], ["Dy", 0.4411, 0.1002, 0.226], ["Dy", 0.0382, 0.1032, 0.7847], ["Dy", 0.8021, 0.5409, 0.3793], ["O", 0.8986, 0.2876, 0.1723], ["N", 0.645, 0.2084, 0.2749], ["Dy", 0.3104, 0.3676, 0.2086], ["Dy", 0.7718, 0.2116, 0.8656], ["N", 0.6183, 0.1984, 0.5285], ["O", 0.1591, 0.2106, 0.8864], ["O", 0.6876, 0.8714, 0.5313], ["O", 0.9164, 0.8553, 0.6444], ["Dy", 0.9845, 0.972, 0.0274], ["O", 0.8977, 0.9709, 0.8476], ["Dy", 0.7749, 0.9849, 0.6923], ["Dy", 0.7849, 0.1334, 0.1481], ["O", 0.9613, 0.473, 0.9568], ["O", 0.6598, 0.8483, 0.7808], ["N", 0.1558, 0.0751, 0.6178], ["Dy", 0.7979, 0.5115, 0.8529], ["O", 0.9746, 0.7796, 0.0057], ["O", 0.4527, 0.3976, 0.8445], ["N", 0.4164, 0.9604, 0.0594], ["Dy", 0.5846, 0.7153, 0.898], ["Ta", 0.6639, 0.1016, 0.3969], ["O", 0.3966, 0.2514, 0.3444], ["Dy", 0.5611, 0.4573, 0.6788], ["O", 0.6317, 0.1067, 0.7557], ["N", 0.8844, 0.1466, 0.6637], ["O", 0.7379, 0.3658, 0.738], ["Dy", 0.567, 0.9971, 0.9228], ["O", 0.6563, 0.6019, 0.7533], ["O", 0.8569, 0.9467, 0.1683], ["N", 0.0118, 0.8743, 0.4131], ["Dy", 0.0282, 0.3109, 0.3213], ["Dy", 0.5252, 0.5835, 0.2048], ["O", 0.6646, 0.4679, 0.2618], ["Ta", 0.4924, 0.1509, 0.6659], ["N", 0.1563, 0.9499, 0.8673], ["Dy", 0.0718, 0.5978, 0.1317], ["O", 0.1565, 0.9815, 0.1087], ["O", 0.9188, 0.6326, 0.7563], ["Dy", 0.8082, 0.7468, 0.1001], ["O", 0.9, 0.3883, 0.4395], ["O", 0.181, 0.3271, 0.4379], ["Dy", 0.7998, 0.4451, 0.1221], ["N", 0.3713, 0.5157, 0.3296], ["O", 0.0891, 0.121, 0.361], ["O", 0.8231, 0.0585, 0.3988], ["O", 0.9305, 0.1648, 0.9717], ["N", 0.4494, 0.4486, 0.098], ["N", 0.4449, 0.7526, 0.3316], ["Dy", 0.287, 0.3146, 0.7856], ["N", 0.1614, 0.7289, 0.7094], ["N", 0.1239, 0.4076, 0.1759], ["N", 0.3968, 0.1185, 0.803], ["O", 0.4244, 0.0383, 0.5724], ["O", 0.2055, 0.4258, 0.918], ["Dy", 0.2672, 0.8121, 0.0439], ["Dy", 0.8136, 0.8561, 0.3672], ["Dy", 0.2761, 0.0814, 0.9777], ["Dy", 0.4994, 0.8738, 0.4743], ["N", 0.8939, 0.5931, 0.2075], ["Dy", 0.0089, 0.8141, 0.8147], ["Dy", 0.7951, 0.2973, 0.5732], ["O", 0.3659, 0.216, 0.089], ["Dy", 0.9926, 0.0445, 0.5087], ["O", 0.3154, 0.0111, 0.3433], ["Dy", 0.2923, 0.451, 0.5098], ["O", 0.407, 0.2949, 0.618], ["Dy", 0.5607, 0.3507, 0.3809], ["Ta", 0.3041, 0.6702, 0.341], ["O", 0.7172, 0.3672, 0.9679], ["Dy", 0.2738, 0.957, 0.7065], ["N", 0.2015, 0.7339, 0.221], ["O", 0.2249, 0.6449, 0.491], ["O", 0.4463, 0.6994, 0.0584], ["O", 0.6918, 0.7445, 0.2566], ["O", 0.4008, 0.6691, 0.8139], ["O", 0.6501, 0.848, 0.0218], ["Dy", 0.0364, 0.7344, 0.5328], ["O", 0.8533, 0.6862, 0.4844], ["O", 0.6625, 0.4512, 0.5119], ["O", 0.7161, 0.6088, 0.9995], ["Dy", 0.539, 0.8476, 0.1762], ["Dy", 0.7616, 0.725, 0.6484], ["Dy", 0.0991, 0.5567, 0.8248], ["O", 0.3753, 0.8108, 0.6118], ["Ta", 0.3146, 0.6707, 0.671], ["O", 0.226, 0.4884, 0.691], ["O", 0.4283, 0.5616, 0.595], ["Dy", 0.056, 0.3196, 0.0159]]}, "structure_after_r2scan": {"lattice_angstrom": [[11.192, 0.097, -0.024], [0.097, 11.765, 0.584], [-0.024, 0.584, 11.496]], "sites_fractional": [["N", 0.6356, 0.1355, 0.0299], ["Dy", 0.2703, 0.1507, 0.4592], ["Dy", 0.169, 0.9456, 0.2878], ["Dy", 0.3475, 0.5412, 0.9498], ["N", 0.6024, 0.9763, 0.3151], ["O", 0.1761, 0.6465, 0.9571], ["Dy", 0.5206, 0.3125, 0.0059], ["Dy", 0.4707, 0.1116, 0.2189], ["Dy", 0.0452, 0.1019, 0.7718], ["Dy", 0.7902, 0.5573, 0.374], ["O", 0.9037, 0.2795, 0.175], ["N", 0.6506, 0.2045, 0.2838], ["Dy", 0.3051, 0.3662, 0.2212], ["Dy", 0.7605, 0.2161, 0.886], ["N", 0.6375, 0.1893, 0.5337], ["O", 0.1466, 0.2076, 0.8836], ["O", 0.7036, 0.9201, 0.5257], ["O", 0.9287, 0.8599, 0.6452], ["Dy", 0.9789, 0.9646, 0.0257], ["O", 0.9124, 0.9709, 0.8415], ["Dy", 0.7783, 0.9964, 0.695], ["Dy", 0.7935, 0.1242, 0.1624], ["O", 0.9552, 0.4529, 0.947], ["O", 0.6645, 0.849, 0.7727], ["N", 0.1644, 0.0666, 0.6198], ["Dy", 0.7874, 0.5095, 0.855], ["O", 0.9735, 0.7748, 0.0106], ["O", 0.4519, 0.4035, 0.8436], ["N", 0.4108, 0.9568, 0.0702], ["Dy", 0.5829, 0.7197, 0.8943], ["Ta", 0.6836, 0.0902, 0.4091], ["O", 0.4101, 0.2399, 0.3396], ["Dy", 0.5614, 0.4642, 0.6761], ["O", 0.6426, 0.1141, 0.7713], ["N", 0.9, 0.1434, 0.6375], ["O", 0.7412, 0.3679, 0.7431], ["Dy", 0.5601, 0.0043, 0.9352], ["O", 0.6486, 0.6091, 0.7448], ["O", 0.8489, 0.9307, 0.1662], ["N", 0.0248, 0.875, 0.4055], ["Dy", 0.025, 0.3101, 0.3247], ["Dy", 0.5147, 0.5774, 0.1955], ["O", 0.6615, 0.4656, 0.2647], ["Ta", 0.5023, 0.1602, 0.6671], ["N", 0.1731, 0.9357, 0.881], ["Dy", 0.0728, 0.5971, 0.1272], ["O", 0.1324, 0.0224, 0.1166], ["O", 0.9099, 0.6388, 0.7601], ["Dy", 0.8042, 0.7367, 0.0998], ["O", 0.8974, 0.3966, 0.4333], ["O", 0.1988, 0.3267, 0.4171], ["Dy", 0.7964, 0.4377, 0.1312], ["N", 0.3626, 0.5212, 0.3256], ["O", 0.1069, 0.1199, 0.3619], ["O", 0.8445, 0.0642, 0.3675], ["O", 0.9129, 0.1524, 0.9895], ["N", 0.4441, 0.4486, 0.0996], ["N", 0.4332, 0.7641, 0.3397], ["Dy", 0.2843, 0.3124, 0.791], ["N", 0.1576, 0.703, 0.7078], ["N", 0.1186, 0.4073, 0.1717], ["N", 0.4014, 0.1199, 0.8053], ["O", 0.4339, 0.053, 0.5792], ["O", 0.2099, 0.4192, 0.9173], ["Dy", 0.2734, 0.8032, 0.0294], ["Dy", 0.8164, 0.8626, 0.3549], ["Dy", 0.271, 0.0818, 0.9919], ["Dy", 0.4756, 0.9014, 0.4567], ["N", 0.8912, 0.5807, 0.2029], ["Dy", 0.0263, 0.8068, 0.8236], ["Dy", 0.8014, 0.3047, 0.5778], ["O", 0.3564, 0.2186, 0.0882], ["Dy", 0.0012, 0.0314, 0.5056], ["O", 0.3417, 0.01, 0.3542], ["Dy", 0.2699, 0.4521, 0.5174], ["O", 0.4203, 0.306, 0.6161], ["Dy", 0.5667, 0.3368, 0.388], ["Ta", 0.2973, 0.6727, 0.3366], ["O", 0.7103, 0.3652, 0.9785], ["Dy", 0.2959, 0.9693, 0.7215], ["N", 0.1976, 0.7354, 0.2073], ["O", 0.213, 0.647, 0.486], ["O", 0.4406, 0.6959, 0.046], ["O", 0.6993, 0.7316, 0.2661], ["O", 0.3997, 0.6819, 0.807], ["O", 0.6433, 0.8417, 0.0187], ["Dy", 0.0314, 0.7334, 0.5365], ["O", 0.8452, 0.6955, 0.4839], ["O", 0.6549, 0.4484, 0.5117], ["O", 0.7131, 0.605, 0.9989], ["Dy", 0.5448, 0.8479, 0.1875], ["Dy", 0.7644, 0.7417, 0.6509], ["Dy", 0.0871, 0.5364, 0.8126], ["O", 0.3604, 0.8339, 0.6038], ["Ta", 0.3166, 0.6877, 0.6616], ["O", 0.1697, 0.4317, 0.6794], ["O", 0.3997, 0.5558, 0.6115], ["Dy", 0.0545, 0.307, 0.026]]}, "run_times": ["r²SCAN and HSE06 on the channel's crystal in our DFT code (4 atoms): 11 s on 16 vCPUs (Intel Xeon).", "melt, quench and vibrations of the glass with PET-MAD, 6 runs (98 atoms): 1,580 to 2,292 s each on 4 vCPUs (AMD EPYC).", "r²SCAN relaxation of the glass in our DFT code, 6 runs (98 atoms): 202 to 659 s each on 16 vCPUs (AMD EPYC, Intel Xeon).", "levels of the glass in our DFT code, once with HSE06 and twice with dielectric-dependent PBE0, 6 runs (98 atoms): 335 to 746 s each on 16 vCPUs (AMD EPYC, Intel Xeon).", "melt and quench of the insulator on the channel with PET-MAD, 10 runs (283 atoms): 900 to 1,745 s each on 16 vCPUs (AMD EPYC, Intel Xeon).", "r²SCAN relaxation of the stack in our DFT code, 10 runs (373 atoms): 430 to 2,087 s each on 16 vCPUs (AMD EPYC, Intel Xeon)."]}